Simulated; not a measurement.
{"formula": "RbCoF3", "space_group": "Pm-3m", "property": "cell", "units": {"volume": "Å³ per atom", "a": "Å"}, "notes": ["A calculated cell leaves out zero-point and thermal expansion, unless its method names them.", "The starting structure is a calculated one from the Materials Cloud three-dimensional crystals database, as copied in the data set Massive Atomic Diversity, with 5 atoms in the primitive cell.", "The ground states with a U are in r²SCAN+U (U = 2.3 eV on Co) and PBE+U (U = 3.32 eV on Co).", "Each ground state has the lowest of a few collinear magnetic orders, which needn't be the real crystal's.", "A method without structure_from relaxed the crystal itself. Its time sums all of its runs on this crystal, with any search of magnetic orders. A method with structure_from starts from that ground state, whose runs its time leaves out, and so does one with relaxed_again_from, which then relaxes the crystal by its own method. Runs on elements and free atoms, which many crystals share, are mostly left out too. Machines differ, so like runs' times can differ severalfold. K-points are counted before symmetry."], "calculated": {"the local density approximation": [{"method": "LDA", "program": "our DFT code", "notes": ["The ground state's runs didn't search the filling of the open d or f shell, so a state of lower energy, perhaps with a gap, may have been missed."], "values": {"volume": 12.78, "a": 3.997}, "magnetic_order": "antiferromagnetic", "vCPU_hours": 0.46, "longest_run": "Our DFT code, LDA single point (10 atoms, 648 k-points, spin-polarised): 32 s on 4 vCPUs (Intel Xeon)"}], "GGAs": [{"method": "AM05", "program": "VASP 6.6.1", "notes": ["The ground state's runs didn't search the filling of the open d or f shell, so a state of lower energy, perhaps with a gap, may have been missed."], "values": {"volume": 13.82, "a": 4.104}, "magnetic_order": "antiferromagnetic"}, {"method": "BLYP", "program": "our DFT code", "values": {"volume": 15.03, "a": 4.22}, "magnetic_order": "antiferromagnetic, undecided", "vCPU_hours": 1.1, "longest_run": "Our DFT code, BLYP single point (10 atoms, 588 k-points, spin-polarised): 80 s on 4 vCPUs (Intel Xeon)"}, {"method": "PBE", "program": "our DFT code", "values": {"volume": 14.55, "a": 4.175}, "magnetic_order": "antiferromagnetic", "vCPU_hours": 0.94, "longest_run": "Our DFT code, PBE single point (10 atoms, 384 k-points, spin-polarised): 47 s on 4 vCPUs (Intel Xeon)"}, {"method": "PBEsol", "program": "our DFT code", "values": {"volume": 13.65, "a": 4.087}, "magnetic_order": "antiferromagnetic", "vCPU_hours": 0.61, "longest_run": "Our DFT code, PBEsol single point (20 atoms, 324 k-points, spin-polarised): 31 s on 16 vCPUs (Intel Xeon)"}, {"method": "revPBE", "program": "our DFT code", "values": {"volume": 15.29, "a": 4.244}, "magnetic_order": "antiferromagnetic, undecided", "vCPU_hours": 1.2, "longest_run": "Our DFT code, revPBE relaxation (10 atoms, 5×5×5 k-mesh, spin-polarised, 5 steps): 55 s on 4 vCPUs (Intel Xeon)"}, {"method": "RPBE", "program": "our DFT code", "values": {"volume": 15.54, "a": 4.267}, "magnetic_order": "antiferromagnetic, undecided", "vCPU_hours": 1.4, "longest_run": "Our DFT code, RPBE single point (10 atoms, 250 k-points, spin-polarised): 3.7 min on 4 vCPUs (Intel Xeon)"}], "GGAs with dispersion forces": [{"method": "BEEF-vdW", "program": "VASP 6.6.1", "values": {"volume": 15.2, "a": 4.236}, "magnetic_order": "antiferromagnetic"}, {"method": "optB86b-vdW", "program": "VASP 6.6.1", "values": {"volume": 13.98, "a": 4.12}, "magnetic_order": "antiferromagnetic"}, {"method": "optB88-vdW", "program": "VASP 6.6.1", "values": {"volume": 14.12, "a": 4.133}, "magnetic_order": "antiferromagnetic"}, {"method": "PBE+D3", "program": "our DFT code", "values": {"volume": 14.24, "a": 4.145}, "magnetic_order": "antiferromagnetic", "vCPU_hours": 0.79, "longest_run": "Our DFT code, PBE+D3 single point (10 atoms, 384 k-points, spin-polarised): 50 s on 4 vCPUs (Intel Xeon)"}, {"method": "rev-vdW-DF2", "program": "VASP 6.6.1", "values": {"volume": 14.04, "a": 4.125}, "magnetic_order": "antiferromagnetic"}, {"method": "revPBE+D3", "program": "our DFT code", "values": {"volume": 14.66, "a": 4.185}, "magnetic_order": "antiferromagnetic", "vCPU_hours": 0.86, "longest_run": "Our DFT code, revPBE+D3 single point (10 atoms, 384 k-points, spin-polarised): 48 s on 4 vCPUs (Intel Xeon)"}, {"method": "rVV10", "program": "VASP 6.6.1", "values": {"volume": 14.28, "a": 4.149}, "magnetic_order": "antiferromagnetic, undecided"}, {"method": "vdW-DF-cx", "program": "VASP 6.6.1", "values": {"volume": 13.87, "a": 4.109}, "magnetic_order": "antiferromagnetic"}, {"method": "vdW-DF2", "program": "VASP 6.6.1", "values": {"volume": 15.06, "a": 4.223}, "magnetic_order": "antiferromagnetic"}, {"method": "vdW-DF3-opt2", "program": "VASP 6.6.1", "values": {"volume": 13.89, "a": 4.111}, "magnetic_order": "antiferromagnetic"}], "meta-GGAs": [{"method": "LAK", "program": "VASP 6.6.1", "values": {"volume": 14.12, "a": 4.133}, "magnetic_order": "antiferromagnetic"}, {"method": "MS2", "program": "VASP 6.6.1", "values": {"volume": 13.96, "a": 4.118}, "magnetic_order": "antiferromagnetic"}, {"method": "revTPSS", "program": "VASP 6.6.1", "values": {"volume": 14.16, "a": 4.137}, "magnetic_order": "antiferromagnetic"}, {"method": "r²SCAN", "program": "our DFT code", "values": {"volume": 13.89, "a": 4.111}, "magnetic_order": "antiferromagnetic, undecided", "vCPU_hours": 1.2, "longest_run": "Our DFT code, r²SCAN single point (20 atoms, 64 k-points, spin-polarised, light settings): 45 s on 4 vCPUs (Intel Xeon)"}, {"method": "r²SCAN+D3", "program": "our DFT code", "values": {"volume": 13.76, "a": 4.097}, "magnetic_order": "antiferromagnetic, undecided", "vCPU_hours": 1.3, "longest_run": "Our DFT code, r²SCAN+D3 relaxation (10 atoms, 300 k-points, spin-polarised, 7 steps): 97 s on 16 vCPUs (AMD EPYC)"}, {"method": "r²SCAN+D4", "program": "our DFT code", "values": {"volume": 13.81, "a": 4.103}, "magnetic_order": "antiferromagnetic, undecided", "vCPU_hours": 1.4, "longest_run": "Our DFT code, r²SCAN+D4 single point (10 atoms, 648 k-points, spin-polarised): 1.7 min on 4 vCPUs (Intel Xeon)"}, {"method": "r²SCAN+rVV10", "program": "our DFT code", "values": {"volume": 13.68, "a": 4.089}, "magnetic_order": "antiferromagnetic", "vCPU_hours": 1.1, "longest_run": "Our DFT code, r²SCAN+rVV10 relaxation (5 atoms, 9×9×9 k-mesh, spin-polarised, 5 steps): 54 s on 4 vCPUs (Intel Xeon)"}], "functionals with a Hubbard U": [{"method": "PBE+U", "program": "our DFT code", "values": {"volume": 14.77, "a": 4.196}, "magnetic_order": "antiferromagnetic", "vCPU_hours": 0.62, "longest_run": "Our DFT code, PBE+U search for the lowest filling of the orbitals (10 atoms, 16 k-points, spin-polarised, light settings): 2.5 min on 4 vCPUs (Intel Xeon)"}, {"method": "r²SCAN+U", "program": "our DFT code", "values": {"volume": 14.01, "a": 4.123}, "magnetic_order": "antiferromagnetic", "vCPU_hours": 0.64, "longest_run": "Our DFT code, r²SCAN+U search for the lowest filling of the orbitals (10 atoms, 16 k-points, spin-polarised, light settings): 58 s on 4 vCPUs (AMD EPYC)"}], "hybrid functionals": [{"method": "B3LYP", "program": "our DFT code", "values": {"volume": 14.57, "a": 4.177}, "magnetic_order": "antiferromagnetic, undecided", "vCPU_hours": 3.3, "longest_run": "Our DFT code, B3LYP single point (10 atoms, 4×4×4 k-mesh, spin-polarised): 2.8 min on 16 vCPUs (Intel Xeon)"}, {"method": "HSE06", "program": "our DFT code", "values": {"volume": 14.24, "a": 4.144}, "magnetic_order": "antiferromagnetic, undecided", "vCPU_hours": 2.4, "longest_run": "Our DFT code, HSE06 single point (10 atoms, 4×4×4 k-mesh, spin-polarised): 75 s on 16 vCPUs (AMD EPYC)"}, {"method": "HSE06+D3", "program": "our DFT code", "values": {"volume": 13.85, "a": 4.107}, "magnetic_order": "antiferromagnetic", "vCPU_hours": 3.3, "longest_run": "Our DFT code, HSE06+D3 relaxation (5 atoms, 128 k-points, spin-polarised, 4 steps): 3.9 min on 16 vCPUs (AMD EPYC)"}, {"method": "HSEsol", "program": "our DFT code", "values": {"volume": 13.59, "a": 4.08}, "magnetic_order": "antiferromagnetic, undecided", "vCPU_hours": 5.8, "longest_run": "Our DFT code, HSEsol relaxation (10 atoms, 4×4×4 k-mesh, spin-polarised, 4 steps): 7.0 min on 16 vCPUs (AMD EPYC)"}, {"method": "PBE0", "program": "our DFT code", "values": {"volume": 14.21, "a": 4.142}, "magnetic_order": "antiferromagnetic, undecided", "vCPU_hours": 2.4, "longest_run": "Our DFT code, PBE0 relaxation (10 atoms, 4×4×4 k-mesh, spin-polarised, 4 steps): 79 s on 16 vCPUs (AMD EPYC)"}, {"method": "r²SCAN0", "program": "our DFT code", "values": {"volume": 13.78, "a": 4.099}, "magnetic_order": "antiferromagnetic, undecided", "vCPU_hours": 3.7, "longest_run": "Our DFT code, r²SCAN0 single point with band energies (10 atoms, 5×5×5 k-mesh, bands at 7 k-points, spin-polarised): 2.1 min on 16 vCPUs (Intel Xeon)"}, {"method": "r²SCANh", "program": "our DFT code", "values": {"volume": 13.85, "a": 4.106}, "magnetic_order": "antiferromagnetic, undecided", "vCPU_hours": 2.9, "longest_run": "Our DFT code, r²SCANh single point (10 atoms, 4×4×4 k-mesh, spin-polarised): 97 s on 16 vCPUs (Intel Xeon)"}]}, "without_a_value": [{"methods": ["SCAN in VASP"], "why": "Our set-up doesn't run it."}, {"methods": ["r²SCAN-L in VASP"], "why": "Our set-up doesn't run it."}, {"methods": ["OFR2 in VASP"], "why": "Our set-up doesn't run it."}]}